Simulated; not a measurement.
{"formula": "C12H10AgN3O5", "space_group": "C2", "property": "effective masses", "method": {"name": "r²SCAN+rVV10 without spin–orbit coupling or phonons, as the bare bands' conductivity masses, averaged over each edge's carriers at 300 K", "program": "The DFT code and BoltzTraP2 26.3.1"}, "notes": ["A carrier's mass is the harmonic mean over directions.", "The distance to the next band is the least at one k-point, among the states within 0.1 eV of the edge.", "Values are capped at 50 mₑ. A heavier mass is only rough, and the interpolation's noise can make it far too light.", "Coordinates of k are in the reciprocal axes of the conventional cell.", "The remaining notes are on the crystal's structure and ground state.", "r²SCAN+rVV10 puts Cu's and Ag's filled d levels too high, so such a compound's gap is typically 0.6 to 1.1 eV too narrow, and can close."], "caution": "Some of these results are doubtful; see the notes after them.", "structure": {"cell": {"a": 22.259, "b": 7.771, "c": 3.545, "beta": 90.96}, "sites": [["Ag", "2a", 0, -0.003, 0], ["C", "4c", 0.0945, 0.2225, 0.4112], ["C", "4c", 0.1248, 0.9396, 0.4023], ["C", "4c", 0.148, 0.2733, 0.5865], ["C", "4c", 0.1552, 0.4568, 0.6763], ["C", "4c", 0.1791, 0.9796, 0.5807], ["C", "4c", 0.1912, 0.1491, 0.6742], ["O", "2a", 0, 0.4556, 0], ["O", "4c", 0.044, 0.6978, 0.8727], ["O", "4c", 0.1963, 0.5147, 0.8687], ["N", "2a", 0, 0.616, 0], ["N", "4c", 0.0828, 0.0586, 0.3191], ["H", "4c", 0.06, 0.3167, 0.3412], ["H", "4c", 0.1137, 0.8092, 0.3187], ["H", "4c", 0.1192, 0.5407, 0.5638], ["H", "4c", 0.211, 0.8783, 0.6451], ["H", "4c", 0.2331, 0.1845, 0.8143]], "relaxed_in": "r²SCAN+rVV10", "starting_structure": "a measured one from the Crystallography Open Database"}, "values": {"electron_mass_mₑ": 5.7, "electron_masses_by_direction_mₑ": {"at 2° from c": 3.0, "along b": 7.8, "at 2° from the normal to the bc plane": 17}, "electron_density_of_states_mass_mₑ": 8.6, "effective_density_of_conduction_states_at_300_K_per_cm3": 6.3e+20, "conduction_bottom_at": "zone-boundary point k = (0, 0, 0.5)", "distance_to_the_next_conduction_band_eV": 0.0, "hole_mass_mₑ": 7.6, "hole_masses_by_direction_mₑ": {"normal to the ab plane": 2.7, "along a": "over 50", "along b": "over 50"}, "hole_density_of_states_mass_mₑ": 7.9, "effective_density_of_valence_states_at_300_K_per_cm3": 5.6e+20, "valence_top_at": "zone-boundary point k = (0, 0, 0.5)", "distance_to_the_next_valence_band_eV": 0.23}, "ground_state": {"method": "r²SCAN+rVV10", "program": "dft", "energy_above_hull_meV_per_atom": 408, "magnetic_order": "none"}, "notes_on_the_results": {"notes": ["Holes, whose edge lies at the zone-boundary point k = (0, 0, 0.5): 2.68 mₑ normal to the ab plane, 52 along a and 260 along b, with a harmonic mean of 7.58. Their density-of-states mass, with all bands and valleys, is 7.92 mₑ. At the edge's own wavevector, the next band lies 0.35 eV lower. Among the states within 0.1 eV of the edge, that vertical distance falls to about 0.23 eV.", "With spin–orbit coupling the conduction bottom is at Γ, so the electrons' masses may differ from these.", "The remaining notes are on the crystal's structure and ground state.", "Its volume ends 5% smaller than in the measured structure from which it began. The calculation leaves out thermal and zero-point expansion."], "on_the_method": {"known_error": "We have no test on crystals of molecules or on bands as narrow as its electrons' and holes', whose masses depend strongly on the functional, and whose real carriers often hop as small polarons."}}, "run_times": {"this_property": ["r²SCAN+rVV10 single point with band energies, 5 runs (31 atoms, 35 k-points): from 12 s (bands at 53 k-points) to 36 s (bands at 320 k-points) on 16 vCPUs (AMD EPYC), summing to 1.9 min.", "BoltzTraP2, band interpolation and Boltzmann transport (31 atoms, 4 bands, 396 irreducible k-points): 6 s on 4 vCPUs (AMD EPYC).", "Together these used 31 vCPU-minutes."]}}